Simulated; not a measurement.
{"formula": "CuInVO5", "space_group": "P2_1/c", "property": "band gap", "method": {"name": "HSE06, without phonons or spin–orbit coupling", "program": "dft", "known_error": "In our tests on nine magnetic oxides of copper, HSE06's gap was always wider than the measured one, by 1.4 eV on average."}, "notes": ["Excitations within a partly filled d shell can absorb light far below this gap.", "HSE06 with spin–orbit coupling isn't set up here for magnets.", "Spin–orbit coupling, which is left out, may change this gap.", "Coordinates of k are in the reciprocal axes of the conventional cell.", "The remaining notes are on the crystal's structure and ground state.", "r²SCAN can choose the wrong magnetic order, or give one to a crystal that really has none."], "values": {"band_gap_eV": 3.48, "gap_type": "direct", "valence_top_at": "Γ", "conduction_bottom_at": "Γ", "least_direct_gap_eV": 3.48, "band_gap_with_spin_orbit_eV": null, "sizes_of_the_largest_moments_within_atomic_spheres_μB": {"Cu": 0.76, "O": 0.15}}, "structure": {"cell": {"a": 8.783, "b": 6.163, "c": 15.288, "beta": 106.54}, "sites": [["Cu", "4e", 0.0669, 0.1461, 0.4333], ["Cu", "4e", 0.2859, 0.1121, 0.8363], ["In", "4e", 0.2971, 0.6111, 0.8483], ["In", "4e", 0.3755, 0.1202, 0.0455], ["V", "4e", 0.0695, 0.152, 0.1474], ["V", "4e", 0.323, 0.6259, 0.1464], ["O", "4e", 0.0285, 0.0754, 0.8509], ["O", "4e", 0.056, 0.6277, 0.8571], ["O", "4e", 0.1381, 0.1557, 0.0518], ["O", "4e", 0.1492, 0.6165, 0.0634], ["O", "4e", 0.231, 0.1522, 0.2472], ["O", "4e", 0.2803, 0.6241, 0.2511], ["O", "4e", 0.2857, 0.1695, 0.4295], ["O", "4e", 0.3712, 0.6054, 0.4334], ["O", "4e", 0.4177, 0.6396, 0.6415], ["O", "4e", 0.4467, 0.0893, 0.6335]], "relaxed_in": "r²SCAN", "starting_structure": "a calculated one from the Materials Project"}, "ground_state": {"method": "r²SCAN", "program": "dft", "energy_above_hull_meV_per_atom": 9, "band_gap_eV": 1.22, "magnetic_order": "antiferromagnetic"}, "notes_on_the_results": {"notes": ["The valence bands are as high at the zone-boundary point k = (0.5, 0, 0), to within 0.01 eV."]}, "run_times": {"this_property": ["HSE06 single point with band energies (64 atoms, 9 k-points, bands at 2 k-points, spin-polarised): 1.8 min on 32 vCPUs (AMD EPYC)."]}}